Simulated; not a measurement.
{"formula": "Y2O2Te", "space_group": "I4/mmm", "property": "point defect", "of": {"defect": "F on Te's site"}, "method": {"name": "r²SCAN supercell at one k-point, searched from several starting structures in PBEsol, corrected for its size, and set against HSE06's band edges", "program": "VASP 6.6.1, with our DFT code for the band edges and the permittivity, and pydefect 0.10.1 for the correction"}, "notes": ["Charges from +1 to −1 were calculated, in a supercell of 60 atoms whose images lie 11.1 Å apart. There, at one mean-value k-point, away from Γ, VASP relaxed eleven defect structures with PBEsol, and then, with r²SCAN, the best at each charge that the defect held. A relaxation stops, often at its first step in the second functional, once it is predicted to gain under 4 meV more in the first or 8 meV in the second, and that gain is counted. One that runs out of steps may have up to 50 meV left. The size correction (after Kumagai and Oba) uses a static permittivity of 14 to 28 by axis.", "Only the nearest neighbours are listed, so longer bonds may be left out.", "The remaining notes are on the crystal's structure and ground state.", "The gap in r²SCAN is typically 20 to 30% too narrow, by our tests."], "caution": "Some of these results are doubtful; see the notes after them.", "values": {"host_band_gap_eV": 1.65, "stable_charges": [1, 0], "transition_levels": [{"charges": "+1/0", "above_valence_band_eV": 1.6, "below_conduction_band_eV": 0.05, "kind": "shallow donor"}], "formation_energy_with_fermi_level_at_valence_band_top_eV": {"+1": -1.26, "0": 0.35}, "formation_energy_with_fermi_level_in_mid_gap_eV": -0.43, "growth_for_these_energies": {"favours_the_defect": "most", "chemical_potentials_from_elements_at_0_K_eV": {"F": -6.18, "Te": -3.37}, "in_equilibrium_with": ["elemental Y", "solid Y₂O₃ from the Materials Project", "solid YOF from the Materials Project"]}}, "structure": {"cell": {"a": 3.924, "c": 12.464}, "sites": [["Y", "4e", 0, 0, 0.3367], ["O", "4d", 0, 0.5, 0.25], ["Te", "2a", 0, 0, 0]], "relaxed_in": "r²SCAN", "starting_structure": "a calculated one from the Materials Project"}, "ground_state": {"method": "r²SCAN", "program": "our DFT code", "energy_above_hull_meV_per_atom": 0, "magnetic_order": "none"}, "notes_on_the_results": {"notes": ["Aligned by the mean electrostatic potential, HSE06's valence-band top lies 0.23 eV below r²SCAN's, and its conduction-band bottom 0.01 eV below r²SCAN's, whose gap is 1.43 eV with the supercell's settings. These values leave out spin–orbit coupling, which narrows the ground state's gap by 0.02 eV. Unless it is said below, a deep level stays put while those edges move, so its depth changes by that edge's shift.", "The level (+1/0) is shallow: no deeper state of its electron was found by a search that began in PBEsol, and a hydrogen-like model with a calculated band mass of 1.7 free-electron masses binds it by roughly 0.047 eV.", "At a charge of +1, it has 2 Y at 2.26 Å, 2 Te at 3.13 Å and 4 O at 3.34 Å, where Te had 10 Y at 3.44 to 4.20 Å, 8 O at 3.68 Å and 4 Te at 3.92 Å (of which 8 Y are now 3.87 to 4.90 Å away, 4 O are now 4.54 Å away and 2 Te are now 4.66 Å away), and lies 1.6 Å off the site.", "At a charge of −1 the extra electrons spread widely from each of the search's usual starting structures that settled in PBEsol, whose conduction band lies too low. So four distorted starting structures were relaxed again at a k-point where that band lies 0.23 eV higher. None gave a settled structure with those electrons localised in the gap. A DX centre isn't ruled out.", "F₂ and O₂ are taken as no richer than at 1000 K and 1 bar, and all else is at 0 K. With the Fermi level less than 1.26 eV above the valence-band top its energy is below zero, so it would form until it had pushed the Fermi level back."], "on_the_method": {"known_error": "Twenty donors' levels were 0.15 eV from measured ones on average, but the seven deeper than 0.1 eV were 0.4 off and the worst 1.4; formation energies were 0.5 eV off for Schottky and Frenkel pairs, nearly all in halides, and a like calculation of neutral oxygen vacancies was 0.8 eV off."}}, "run_times": {"this_property": ["Our DFT code, r²SCAN single point (5 atoms, 100 k-points): 4 s on 4 vCPUs (AMD EPYC).", "Our DFT code, HSE06 single point with band energies (5 atoms, 147 k-points, bands at 4 k-points): 6.1 min on 16 vCPUs (AMD EPYC).", "Our DFT code, r²SCAN single point with band energies (5 atoms, 243 k-points, bands at 4 k-points): 5 s on 4 vCPUs (AMD EPYC).", "Our DFT code, r²SCAN DFPT Γ-point phonons, permittivity and Born charges with their ground state (5 atoms, 147 k-points, further k-points of its own for the field's response): 34 s on 4 vCPUs (AMD EPYC).", "pydefect, finite-size charge corrections, 9 runs: 2 to 3 s each on 4 vCPUs, summing to 19 s.", "Its runs, timed or not, include those on the perfect crystal, and any on an element, but not those behind its hull of competing phases."]}}